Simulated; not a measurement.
{"formula": "La3RhSn", "space_group": "Amm2", "property": "Bader charges", "method": {"name": "r²SCAN, with Bader's analysis of the density", "program": "our DFT code", "known_error": "In our tests on over 100 crystals, our DFT code's and VASP's mean charges of an element differed by 0.01 e in the median, and by about 0.3 e at most, in perchlorates, where our DFT code's match a calculation with all the electrons."}, "notes": ["Sites are numbered by element in the order of the structure's list, and are given only where an element's atoms differ by 0.05 e or more.", "A Bader charge is not an oxidation state: in a salt it's usually smaller, and in an alloy it also counts how the atoms share the space.", "Our own script averages the atoms' charges, and gives any maximum of the density on a bond between two like atoms of a non-metal or metalloid to those atoms.", "Electrons between the atoms, as in an electride, count as an atom's unless the density has a maximum there.", "The values leave out spin–orbit coupling.", "The remaining notes are on the crystal's structure and ground state.", "r²SCAN can give a metal moments that are too large, or that the real one lacks, and can choose the wrong order."], "values": {"mean_charges_e": {"La": 1.18, "Rh": -1.62, "Sn": -1.91}, "charges_of_unlike_sites_e": {"La1": 1.27, "La2": 1.26, "La3": 1.3, "La4": 0.96}, "mean_basin_volumes_Å3": {"La": 26.6, "Rh": 29.4, "Sn": 45.0}}, "structure": {"cell": {"a": 4.713, "b": 15.541, "c": 8.418}, "sites": [["La", "2a", 0, 0, 0], ["La", "2b", 0.5, 0, 0.3887], ["La", "4d", 0, 0.2219, 0.3861], ["La", "4e", 0.5, 0.1287, 0.7237], ["Rh", "4d", 0, 0.0846, 0.6011], ["Sn", "4e", 0.5, 0.1547, 0.1108]], "relaxed_in": "r²SCAN", "starting_structure": "a calculated one from the Open Quantum Materials Database"}, "ground_state": {"method": "r²SCAN", "program": "our DFT code", "energy_above_hull_meV_per_atom": 65, "magnetic_order": "ferromagnetic"}, "notes_on_the_results": {"notes": ["The remaining notes are on the crystal's structure and ground state.", "Another structure of this formula, one from Alexandria in space group Pnma, lies 56 meV per atom below the crystal."]}, "run_times": {"this_property": ["Our DFT code, r²SCAN single point with Bader charges (10 atoms, 396 k-points, spin-polarised): 2.3 min on 16 vCPUs (Intel Xeon)."]}}